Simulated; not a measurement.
{"property": "adsorption energy", "adsorbate": "NF3", "adsorbate_name": "nitrogen trifluoride", "adsorbate_formula": "F3N", "surface": "bare monoclinic ZrO₂(-111)", "series": ["Adsorption of fluorinating gases on bare monoclinic ZrO₂(-111), changing the gas", "Adsorption of the compounds MF3 on bare monoclinic ZrO₂(-111), changing the central atom M", "Adsorption of NF3 on bare oxides, changing the oxide", "Adsorption of NF3 on monoclinic ZrO₂(-111), changing how the surface is ended"], "definition": "The energy of the slab with one adsorbate, less those of the relaxed clean slab and the free adsorbate, so that a negative one means binding. It has no zero-point, thermal or spin–orbit term.", "method": "Plane-wave PAW DFT, with a dipole correction and Gaussian smearing of 0.01 eV, extrapolated to none. r²SCAN+rVV10 relaxed the slabs at a cutoff of 570 eV with the Γ point. rev-vdW-DF2, RPBE-D3, HSE06-D3 and ωB97M-V are self-consistent single points on those structures, at 510 eV (570 for ωB97M-V). D3 is the dftd3 library's, with zero damping for RPBE and Becke–Johnson damping for HSE06. The free adsorbate is in a box, at Γ. The DFT code's cutoffs are the middle of a smooth edge, and its single points have its search for lower electronic states. The slab's runs have no spin, and that with the adsorbate was tested for a magnetic state.", "slab": "The slab was cut from the bulk crystal, with 3 trilayers, of which the lowest is held. Its back is bare and relaxed. Its cell has 72 O and 36 Zr, and one adsorbate on one side, which is 0.75 per nm².", "search": "The learned potential PET-MAD with D3 and another learned potential proposed poses from 208 starts and 48 further moves. DFT took a few steps in 13 trials, and went on to relax 6. The search was for the whole molecule, and didn't look for its reactions, whose products may lie much lower. Starts were put in contact, so a barrier may lie between the gas and a structure here.", "known_errors": "Against 25 measured energies of small molecules on bare MgO, TiO₂ and ZnO, r²SCAN+rVV10 passed our check. It missed them by 0.12 eV on average (20% of their mean), always binding too strongly, and changes between like cases by 0.08 eV (23%). The other methods' errors in the energies were 9% in rev-vdW-DF2, 17% in RPBE-D3, 24% in HSE06-D3 and 19% in ωB97M-V. None of those adsorbates had F, so this case counts as unchecked. In 76 adsorptions of molecules on silicon and, less often, its oxide and nitride, mostly weak ones, the mean differences from our values corrected to CCSD(T) were 8% (0.05 eV) for r²SCAN+rVV10, 10% for rev-vdW-DF2, 12% for ωB97M-V, 15% for RPBE-D3 and 17% for HSE06-D3. In 70 random cases, two searches that were at least as thorough as this one differed by over 0.05 eV in five (by up to 1.2 eV, or about 50%), and in a sixth only one of them found a minimum with the molecule whole. So a lower structure is missed in a few per cent or more. In 25 cases, 1.3 to 2 times the area moved the energy by 0.02 eV on average (1%), and 0.19 at most. In 27 cases on nine crystalline faces, a slab half as thick again moved it by 0.01 eV on average (1%) and 0.08 at most, but on rutile TiO₂(110) the thickness moved it by up to 0.3 eV (12%).", "adsorption_energy_eV": {"r²SCAN+rVV10": -0.48, "rev-vdW-DF2": -0.33, "RPBE-D3": -0.19, "HSE06-D3": -0.38, "ωB97M-V": -0.47}, "agreement": "The 5 functionals agree on the sign. They span 0.29 eV, or 60% of r²SCAN+rVV10's value.", "lower_product_from_another_start": {"about": "So in r²SCAN+rVV10 the whole adsorbate is at best metastable. The barrier to this wasn't calculated and may be high, and other products may lie lower.", "binding": "It is split into NO (with O from the slab, with no bond to the surface) and 3 × F (bonded to the surface's Zr). Within the adsorbate 3 F–N bonds opened. Within the slab 2 Zr–O bonds opened.", "energy_from_the_same_zero_eV": {"r²SCAN+rVV10": -6.0, "rev-vdW-DF2": -5.67, "RPBE-D3": -5.43, "HSE06-D3": -5.62, "ωB97M-V": -6.03}}, "in_r²SCAN+rVV10": {"geometry": {"about": "A bond here is a distance within 0.4 Å of the sum of two covalent radii, or 0.3 Å with H.", "binding": "Its N is bonded to 1 Zr of the surface.", "bonds_to_the_surface": {"adsorbate N (which had bonds to 3 F) to surface Zr (which had bonds to 6 O)": {"ang": [2.66], "bond_index_ICOBI": [0.16]}}, "height_of_its_lowest_N_over_the_outermost_O_ang": 1.21, "its_most_changed_bonds_free_and_adsorbed_ang": {"F–N": [[1.381, 1.36], [1.381, 1.375], [1.381, 1.376]]}, "angles_free_and_adsorbed_deg": {"at its bonded N": [[101.6, 101.6, 101.6], [102.3, 102.7, 103.1]]}, "largest_move_in_the_slab_but_for_H_ang": {"O": 0.08}, "shortest_distance_to_its_periodic_images_ang": 9.93}, "parts_of_the_energy_eV": {"straining_the_slab": 0.02, "straining_the_adsorbate": 0.01, "joining_the_two_in_those_shapes": -0.51}, "rVV10's_term_within_the_whole_eV": -0.22, "bader_charges_e": {"net_on_the_adsorbate's_atoms": -0.01, "at_its_closest_bonds_before_and_after": {"adsorbate N (which had bonds to 3 F)": [0.88, 0.82], "surface Zr (which had bonds to 6 O)": [2.65, 2.65]}}, "dipole_of_the_free_adsorbate_debye": 0.22, "shift_of_the_vacuum_level_on_adsorption_eV": -0.17, "vibrations": {"about": "Harmonic and unscaled. The slab is fixed. Modes against the surface are rough, and those under 100 cm⁻¹ aren't listed.", "free_per_cm": [1048, 856, 853, 647, 484, 484], "adsorbed_per_cm": [1065, 888, 867, 660, 496, 494, 169, 118], "change_of_zero_point_energy_on_adsorption_eV": 0.04}, "other_relaxed_structures": [{"binding": "1 of its F is bonded to 1 Zr of the surface.", "closest_bonds": ["adsorbate F (which had bonds to 1 N) to surface Zr (which had bonds to 6 O), 2.67 Å"], "energy_from_the_same_zero_eV": -0.41}], "structure": {"about": "In Å, from the slab's nearest atom, with z along the outward normal.", "cell_ang": [[11.97, 0.0, 0.0], [-4.981, 11.115, 0.0], [0.0, 0.0, 26.0]], "adsorbate": ["N -0.26 0.32 2.63", "F 0.03 -0.76 3.40", "F 0.57 1.29 3.13", "F -1.49 0.71 3.10"], "nearest_atoms_of_the_slab": ["Zr 0.00 0.00 0.00", "O 1.90 -0.42 0.86", "O -1.95 -0.54 0.41", "O -1.15 1.81 0.26", "O 1.94 3.39 0.97", "Zr -3.18 1.23 0.24", "O -1.69 -3.08 1.42", "Zr 3.10 1.48 0.51", "O -4.38 -0.31 0.97", "O -1.03 4.30 1.41", "Zr 0.06 3.48 -0.02", "O 1.21 1.57 -0.73"]}}, "orbital_levels_from_the_vacuum_eV": {"about": "A thin slab's edges differ from a thick crystal's, and may be those of either face. An empty level within 1.2 eV of the vacuum is left out.", "r²SCAN+rVV10": {"clean_slab_over_the_whole_zone": {"highest_filled": -6.85, "lowest_empty": -2.74}, "free_adsorbate": {"highest_filled": -9.03}, "with_the_adsorbate_on_the_mesh": {"highest_filled": -6.71, "lowest_empty": -2.54, "shares_of_those_on_the_adsorbate": [0.0, 0.01]}}, "HSE06": {"clean_slab_over_the_whole_zone": {"highest_filled": -7.54, "lowest_empty": -2.34}, "free_adsorbate": {"highest_filled": -10.1}, "with_the_adsorbate_on_the_mesh": {"highest_filled": -7.41, "lowest_empty": -2.15, "shares_of_those_on_the_adsorbate": [0.0, 0.01]}}}, "runs_below": "They are those on the slab with its adsorbate, and any that ran out of memory. The references' had like inputs, and are left out with their warnings. The first steps were stopped after six on purpose, which the DFT code can call a failure.", "run_times": ["relaxations with a learned potential, and not DFT (112 atoms): 19 s on one shared H100.", "search for poses with the learned potential PET-MAD-S 1.6.0 and D3 (112 atoms): 1,372 s on 16 vCPUs (AMD EPYC).", "r²SCAN+rVV10 first steps from several poses in the DFT code, 4 runs (112 atoms): 188 to 398 s each on 8 vCPUs (AMD EPYC).", "r²SCAN+rVV10 relaxation, 5 runs (112 atoms): 45 to 551 s each on 8 vCPUs (AMD EPYC, Intel Xeon).", "r²SCAN+rVV10 forces at displaced structures, for vibrations, in the DFT code (112 atoms): 807 s on 8 vCPUs (AMD EPYC).", "r²SCAN+rVV10 single point, 4 runs (112 atoms): 175 to 334 s each on 8 vCPUs (AMD EPYC).", "rev-vdW-DF2 and RPBE single points, 2 runs (112 atoms): 52 to 63 s each on 8 vCPUs (AMD EPYC).", "HSE06 single point, 2 runs (112 atoms): 19 to 25 s each on one H200.", "ωB97M-V single point, 2 runs (112 atoms): 28 to 33 s each on one H200."]}